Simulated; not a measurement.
{"formula": "Ba4NS", "space_group": "C2/m", "property": "relaxed structure and formation energy", "method": {"name": "r²SCAN+rVV10", "program": "dft", "known_error": "On layered crystals in our tests, it missed measured formation enthalpies by 0.08 eV per atom and volumes by 1.9% on average. Its competing phases and elements may have used any of our builds. Put on one zero, their energies agreed within 0.13 meV per atom in nine of ten, but about one magnetic run in fifty ended in another state."}, "notes": ["A learned potential took the relaxation's first steps, and DFT finished it. No distortion of lower symmetry was looked for, except any that an order of spins or orbitals brings, so the crystal may be unstable against one.", "The hull is built from a list of measured and predicted phases of these elements, in the same method. Most of those were relaxed by a learned potential and then loosely by DFT, which in a few left the potential's cell as it was.", "The states at the Fermi level are averaged over about 0.1 eV.", "A label such as Ba1 counts that element's sites, in the structure's order.", "The formation energy is relative to bcc Ba, N₂ molecules and orthorhombic S₈.", "Our list of phases has no other structure of this formula, so none was compared."], "caution": "Some of these results are doubtful; see the notes after them.", "structure": {"cell": {"a": 15.407, "b": 4.163, "c": 7.499, "beta": 101.66}, "sites": [["Ba", "4i", 0.1101, 0, 0.7556], ["Ba", "4i", 0.3966, 0, 0.8117], ["N", "2a", 0, 0, 0], ["S", "2d", 0, 0.5, 0.5]], "relaxed_in": "r²SCAN+rVV10", "before_relaxation": {"source": "a calculated one from the Alexandria database", "space_group": "C2/m", "cell": {"a": 16.572, "b": 4.235, "c": 7.607, "beta": 112.48}, "sites": [["Ba", "4i", 0.1095, 0, 0.795], ["Ba", "4i", 0.3966, 0, 0.7673], ["N", "2a", 0, 0, 0], ["S", "2d", 0, 0.5, 0.5]]}}, "values": {"formation_energy_eV_per_atom": -1.043, "energy_above_hull_meV_per_atom": 93, "cohesive_energy_eV_per_atom": 3.84, "band_gap_eV": 0.0, "states_at_fermi_level_per_eV_per_atom": 0.69, "unenhanced_sommerfeld_coefficient_mJ_per_K2_per_mol_of_atoms": 1.64, "density_g_per_cm3": 4.2, "volume_Å3_per_atom": 39.26, "magnetic_order": "ferromagnetic", "kind_of_order_is_decided_in_this_method": false, "net_moment_μB_per_formula_unit": 0.55, "dimensions_of_bonding": 2, "is_polar": false, "nearest_neighbours_Å": {"Ba–N": 2.74, "Ba–S": 3.08}, "neighbours": {"Ba1": "1 N at 2.74 Å and 2 S at 3.09 Å [BaNS₂, with angles of 85 and 94°]", "Ba2": "2 N at 2.82 Å and 1 S at 3.08 Å [BaN₂S, with angles of 93 and 95°]", "N": "6 Ba (2 at 2.74 and 4 at 2.82 Å) [NBa₆ octahedron, angles 85 to 95°]", "S": "6 Ba (2 at 3.08 and 4 at 3.09 Å) [SBa₆ octahedron, angles 80 to 100°]"}, "shortest_distances_of_other_pairs_Å": {"Ba–Ba": 3.81}, "lowest_mixture_of_other_formulas": [{"formula": "Ba3N", "space_group": "P6_3/mcm", "share_of_atoms": 0.667, "formation_energy_eV_per_atom": -0.48, "structure_is_from": "the Materials Project"}, {"formula": "BaS", "space_group": "Fm-3m", "share_of_atoms": 0.333, "formation_energy_eV_per_atom": -2.448, "structure_is_from": "the Materials Project"}], "energy_above_that_mixture_meV_per_atom": 93}, "notes_on_the_results": {"notes": ["In a separate calculation of its elastic constants at 0 K, a strain lowered the structure's energy, so it came out mechanically unstable. These values are for it undistorted.", "Through its 1 N and 2 S, Ba1 shares edges with 3 Ba, and corners with 9 Ba (Ba–N/S–Ba 85 to 180°). Through its 2 N and 1 S, Ba2 shares edges with 3 Ba, and corners with 9 Ba (Ba–N/S–Ba 88 to 180°).", "The strongest bonds, judged by their lengths, form layers, and the shortest contact between those is Ba–Ba at 4.35 Å.", "The magnetic order is undecided, since no order with opposed spins was tried. DFT often gives a metal weak moments that the real one lacks, so this one's may not be real.", "The Ba–Ba contact of 4.35 Å isn't counted as a bond, but is at most 5% longer than the bonds in Ba metal, so the crystal's bonding may well be three-dimensional after all."]}, "run_times": {"relaxation_and_ground_state": ["The learned potential PET-MAD, first guess at the structure, which DFT may not use (6 atoms): 12 s on 4 vCPUs (AMD EPYC).", "r²SCAN+rVV10 single point, 2 runs (6 atoms): 9 s (162 k-points, light settings) and 19 s (48 k-points, spin-polarised) on 4 vCPUs.", "r²SCAN+rVV10 single point, 2 runs (6 atoms, 162 k-points, spin-polarised, light settings): 8 to 9 s each on 16 vCPUs (AMD EPYC).", "r²SCAN+rVV10 relaxation, 5 runs (6 atoms): from 15 s (160 k-points, 8 steps) to 63 s (432 k-points, spin-polarised, 6 steps) on 16 vCPUs, summing to 3.1 min.", "r²SCAN+rVV10 single point with band energies (6 atoms, 432 k-points, bands at 282 k-points, spin-polarised): 29 s on 16 vCPUs (AMD EPYC).", "Together these used 64 vCPU-minutes."]}}